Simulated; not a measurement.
{"film": "amorphous In–Zn oxide (In:Zn = 1:1)", "defect": "one added H", "method": "Plane-wave PAW DFT in VASP 6.6.1, with the potentials In_d, Ga_d_GW, Zn, O and H, at 450 eV, in a periodic amorphous cell of about 72 metal atoms, made self-consistent at the one k-point (¼, ¼, ¼). Each run begins with a rough one in PBEsol, which in a charged cell gives a BRMIX warning, as it starts from neutral atoms. Every run is a single point at a structure that r²SCAN relaxed in our DFT code, in a cell that a learned potential had quenched. A defect's structure is a minimum from a search about one site. It needn't be the lowest there, nor its charge the stable one. The cell has one defect for about 100 O, and a uniform background cancels any charge. Its O are matched to the perfect film's by the least movement, which also names any vacant site, and a distance from the defect is from the nearest of that site and its H. r²SCAN and LAK are meta-GGAs, and HSE06 is a screened hybrid. A hyperfine coupling, as ESR or ENDOR sees it, is between the cell's one unpaired electron and a nucleus, with the atoms at rest, scalar relativity and no spin–orbit coupling. It has an isotropic (Fermi contact) part and a dipolar one, and its principal values include both. The core's polarisation is included for O, and left out for the metals. The nuclear g-factors are 5.586 for ¹H, −0.758 for ¹⁷O, 1.231 for ¹¹⁵In, 1.344 for ⁶⁹Ga and 0.350 for ⁶⁷Zn, from PySCF's table. An atom's spin is that within its own sphere, so the atoms' spins add up to less than one, and H's small sphere holds only about 37% of a neutral H atom's. The spread is the share of the atoms over which the spin lies, by the participation ratio of their spins' sizes. The pattern's standard deviation is that in field of all the ESR lines together, resolved splittings included, from the couplings of all the cell's In, Ga and H, taken as those isotopes, over all directions, at a g of 2 and in a much greater field. It isn't one line's width, and where one nucleus gives most of it, ESR may see separate lines. In, Ga and Zn count as bonded to O within 2.65, 2.35 and 2.5 Å, and to H within 2.45, 2.2 and 2.25, and H to O within 1.3.", "film's_making": "The film is modelled by 7 cubic, periodic and stoichiometric cells of 162 atoms, with no surface and no hydrogen of their own. A learned potential cooled each from a melt, at 10 K/ps from 1,900 to 700 K, at no pressure. 5 more of this film's cells were dropped for beginning to crystallise. r²SCAN relaxed the cells to zero pressure, though a cube keeps a shear stress of about 1 GPa, and aged them: it put a vacancy (neutral, and +2) or a proton at each O, or a hydride beside each metal atom, relaxed, undid that and relaxed again, and kept any form that was over 0.04 eV lower with no O–O or metal–metal bond. A wider search can still find lower ones. A sputtered or ALD film isn't made so, and its structure may differ.", "known_errors": "Such a form is almost never the stable one, and many sites have none. Of about 2,100, 99% lay over the mean of the two neighbouring charges in HSE06, and a neutral H atom by 1.7 to 3.2 eV. In eight small radicals in r²SCAN, each element's largest principal values were on average within 3% of those of PySCF with all electrons. In another, whose spin lies in a p orbital of O, r²SCAN's isotropic part there was 50% too large, and HSE06's 4%. At a Zn with spin in its d shell, the core's term that is left out can exceed the isotropic coupling. In six defects' cells in r²SCAN, four k-points moved the largest isotropic coupling by at most 3%, though in three the gap closed, so a larger cell, which wasn't tried, might not hold the electron so. LAK's and HSE06's values are at r²SCAN's structure, and would differ at their own. No second code has repeated a film.", "lab_check": "Against the largest principal values at ten nuclei, of interstitial Zn in ZnSe, H in CaF₂, muonium in MgO and the radicals ZnH, GaO and InO, HSE06's median miss was 5%, with eight within 30%, which passes our bars of 15% and three quarters. r²SCAN's was 5%, and LAK's 6%. But the only Ga and In among them, in GaO and InO, were 46 and 68% too small in HSE06, 30 and 44% in r²SCAN, and 10 and 12% in LAK. We found no measured coupling of a vacancy, or in a film.", "series": "Hyperfine couplings: added H atoms in amorphous In–Zn oxide (In:Zn = 1:1)", "cell": {"name": "cell 3, site 123", "atoms_with_no_defect": "In36 Zn36 O90", "side_Å": 12.68, "film's_density_g/cm³": 6.32}, "charge": "0", "hydrogen_is": "H on metal", "about_this_form": ["This form is a minimum in r²SCAN, but not in HSE06. Relaxing it in HSE06 in our DFT code led to another structure, with a move of 3.0 Å and a formation energy about 2.7 eV lower, whose highest electron lies in the conduction band. All values here, HSE06's included, are at r²SCAN's structure."], "electrons": "one fewer than O²⁻, OH⁻, H⁻ and H₂ need, as with a neutral H atom or a hole on O", "energy_over_the_mean_of_the_two_neighbouring_charges'_forms_(at_−1,_the_one_that_was_searched_as_H⁻_on_metal)_in_HSE06_in_dft,_which_is_positive_if_this_form_is_never_the_stable_one_eV": 2.16, "spin's_spread": {"r²SCAN": 0.051, "LAK": 0.051, "HSE06": 0.043}, "atom_with_the_most_spin_in_its_sphere": {"r²SCAN": "H 162", "LAK": "H 162", "HSE06": "H 162"}, "nuclei,_which_are_any_H_and_the_atoms_with_the_most_spin_or_contact_density": [{"nucleus": "¹H of atom 162", "neighbours_(and_how_many_O_each_metal_has)": "Zn at 1.74 Å (4 O), Zn at 1.76 Å (4 O); nearest O at 2.30 and 2.36 Å", "spin_in_s,_p_and_d": {"r²SCAN": "0.177 0.001 0.000", "LAK": "0.175 0.001 0.000", "HSE06": "0.210 0.000 0.000"}, "isotropic_coupling_MHz": {"HSE06": 799}, "principal_values_MHz": {"HSE06": [796, 800, 801]}}, {"nucleus": "¹⁷O of atom 83", "neighbours_(and_how_many_O_each_metal_has)": "Zn at 1.95 Å (4 O), Zn at 1.97 Å (4 O), In at 2.10 Å (6 O), In at 2.38 Å (6 O)", "from_the_defect_Å": 2.36, "in_the_perfect_film": "Zn at 1.92 Å (4 O), Zn at 1.96 Å (4 O), In at 2.09 Å (6 O), In at 2.49 Å (6 O)", "moved_from_there_Å": 0.14, "spin_in_s,_p_and_d": {"r²SCAN": "0.004 0.121 0.000", "LAK": "0.005 0.126 0.000", "HSE06": "0.005 0.126 0.000"}, "isotropic_coupling_MHz": {"HSE06": -31.0}, "principal_values_MHz": {"HSE06": [-6.8, -7.0, -79.2]}}, {"nucleus": "¹⁷O of atom 133", "neighbours_(and_how_many_O_each_metal_has)": "Zn at 1.98 Å (4 O), In at 2.18 Å (6 O), In at 2.19 Å (5 O), Zn at 2.29 Å (4 O)", "from_the_defect_Å": 2.3, "in_the_perfect_film": "Zn at 1.94 Å (4 O), In at 2.16 Å (5 O), In at 2.20 Å (6 O), Zn at 2.30 Å (4 O)", "moved_from_there_Å": 0.11, "spin_in_s,_p_and_d": {"r²SCAN": "0.004 0.120 0.000", "LAK": "0.004 0.125 0.000", "HSE06": "0.004 0.129 0.000"}, "isotropic_coupling_MHz": {"HSE06": -27.3}, "principal_values_MHz": {"HSE06": [-2.8, -2.9, -76.3]}}, {"nucleus": "⁶⁷Zn of atom 51", "neighbours": "O at 1.97, 1.99, 2.13 and 2.17 Å; H at 1.76 Å; nearest metal Zn at 2.92 Å", "from_the_defect_Å": 1.76, "in_the_perfect_film": "O at 1.95, 1.95, 2.10 and 2.16 Å; nearest metal Zn at 2.88 Å", "moved_from_there_Å": 0.15, "spin_in_s,_p_and_d": {"r²SCAN": "-0.005 0.025 0.051", "LAK": "-0.005 0.024 0.052", "HSE06": "-0.005 0.028 0.045"}, "isotropic_coupling_MHz": {"HSE06": -27.6}, "principal_values_MHz": {"HSE06": [-8.8, -31.4, -42.4]}}, {"nucleus": "⁶⁷Zn of atom 38", "neighbours": "O at 1.95, 1.97, 1.98 and 2.03 Å; H at 1.74 Å; nearest metal Zn at 2.92 Å", "from_the_defect_Å": 1.74, "in_the_perfect_film": "O at 1.92, 1.94, 1.97 and 2.02 Å; nearest metal Zn at 2.89 Å", "moved_from_there_Å": 0.13, "spin_in_s,_p_and_d": {"r²SCAN": "-0.013 -0.010 0.087", "LAK": "-0.014 -0.012 0.094", "HSE06": "-0.015 -0.009 0.075"}, "isotropic_coupling_MHz": {"HSE06": -64.3}, "principal_values_MHz": {"HSE06": [-49.8, -63.3, -79.9]}}, {"nucleus": "¹¹⁵In of atom 28", "neighbours": "O at 2.09, 2.11, 2.11, 2.19 and 2.19 Å; nearest metal Zn at 3.00 Å", "from_the_defect_Å": 2.99, "in_the_perfect_film": "O at 2.09, 2.11, 2.12, 2.16 and 2.19 Å; nearest metal Zn at 3.00 Å", "moved_from_there_Å": 0.03, "spin_in_s,_p_and_d": {"r²SCAN": "-0.002 -0.002 0.000", "LAK": "-0.002 -0.003 0.000", "HSE06": "-0.002 -0.002 -0.001"}, "isotropic_coupling_MHz": {"HSE06": -47.5}, "principal_values_MHz": {"HSE06": [-46.1, -47.0, -49.6]}}, {"nucleus": "¹¹⁵In of atom 16", "neighbours": "O at 2.10, 2.15, 2.15, 2.16, 2.28 and 2.31 Å; nearest metal Zn at 2.99 Å", "from_the_defect_Å": 3.07, "in_the_perfect_film": "O at 2.09, 2.15, 2.15, 2.18, 2.29 and 2.31 Å; nearest metal Zn at 3.00 Å", "moved_from_there_Å": 0.02, "spin_in_s,_p_and_d": {"r²SCAN": "-0.002 -0.002 0.000", "LAK": "-0.002 -0.002 0.000", "HSE06": "-0.002 -0.002 0.000"}, "isotropic_coupling_MHz": {"HSE06": -42.5}, "principal_values_MHz": {"HSE06": [-41.4, -42.6, -43.5]}}], "ESR_pattern's_standard_deviation_mT": {"whole": {"r²SCAN": 14.9, "LAK": 15.3, "HSE06": 16.7}, "without_the_nucleus_that_adds_most": {"r²SCAN": 8.4, "LAK": 9.4, "HSE06": 8.6}}, "run_times": ["r²SCAN single point with spin, and hyperfine couplings, in VASP (163 atoms): 1,420 s on 16 vCPUs (AMD EPYC).", "LAK single point with spin, and hyperfine couplings, in VASP (163 atoms): 1,486 s on 16 vCPUs (Intel Xeon).", "HSE06 single point with spin, and hyperfine couplings, in VASP (163 atoms): 3,811 s on 32 vCPUs (AMD EPYC)."]}